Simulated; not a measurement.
{"formula": "LaYS3", "space_group": "P2_1/m", "property": "large polarons", "method": {"name": "r²SCAN, by Fröhlich's model and Feynman's solution of it, from the band masses, the Born charges and the vibrations at Γ", "program": "dft", "known_error": "In our tests on six simple semiconductors and halides, the electrons' coupling lay within 20% of the value that follows from measurements in five (listed by Devreese, arXiv:cond-mat/0004497) and was half of it in CuCl (whose measured phonon we took from memory), and holes, edges of d or f bands and compounds of Pb, Bi or Po weren't tested."}, "notes": ["Masses are in electron masses, at the polar phonons' energy from each band edge, and α is the Fröhlich coupling. The model leaves out short-range forces, which can trap a carrier whatever its α.", "The remaining notes are on the crystal's structure and ground state.", "The gap in r²SCAN is typically 20 to 30% too narrow, by our tests."], "caution": "Some of these results are doubtful; see the notes after them.", "values": {"electron_frohlich_coupling": 1.42, "electron_polaron_binding_meV": 49, "electron_polaron_mass_m_e": 0.64, "hole_frohlich_coupling": 1.66, "hole_polaron_binding_meV": 59, "hole_polaron_mass_m_e": 0.91, "mean_longitudinal_polar_phonon_meV": 34}, "structure": {"cell": {"a": 11.136, "b": 4.028, "c": 21.773, "beta": 101.27}, "sites": [["La", "2e", 0.0912, 0.25, 0.364], ["La", "2e", 0.1998, 0.25, 0.0369], ["La", "2e", 0.309, 0.25, 0.2332], ["La", "2e", 0.698, 0.25, 0.2668], ["Y", "2e", 0.03, 0.25, 0.8502], ["Y", "2e", 0.1799, 0.25, 0.5462], ["Y", "2e", 0.4469, 0.25, 0.9165], ["Y", "2e", 0.523, 0.25, 0.5876], ["S", "2e", 0.0372, 0.25, 0.2297], ["S", "2e", 0.1249, 0.25, 0.663], ["S", "2e", 0.255, 0.25, 0.8233], ["S", "2e", 0.3636, 0.25, 0.4644], ["S", "2e", 0.453, 0.25, 0.134], ["S", "2e", 0.4935, 0.25, 0.7202], ["S", "2e", 0.6438, 0.25, 0.0137], ["S", "2e", 0.6575, 0.25, 0.4016], ["S", "2e", 0.7484, 0.25, 0.6732], ["S", "2e", 0.795, 0.25, 0.8649], ["S", "2e", 0.914, 0.25, 0.5363], ["S", "2e", 0.9423, 0.25, 0.0565]], "relaxed_in": "r²SCAN", "starting_structure": "a calculated one from the Materials Project"}, "ground_state": {"method": "r²SCAN", "program": "dft", "energy_above_hull_meV_per_atom": 0, "magnetic_order": "none"}, "notes_on_the_results": {"notes": ["ε∞ is 6.63 and ε₀ is 19.3, and 1/ε∞ − 1/ε₀, as a mean over directions, is 0.0986. The longitudinal polar modes that screen most lie between 26 and 43 meV.", "Electrons, at Γ: the conductivity mass is 0.49, and α uses ⟨√m⟩² = 0.49. Summed over the polar modes, α is 1.42, and with a mean phonon of 34 meV the length √(ħ/2mω) is 15.0 Å. The polaron is bound by 49.2 meV, and its mass is 0.64.", "Holes, at Γ: the conductivity mass is 0.62, and α uses ⟨√m⟩² = 0.70. Summed over the polar modes, α is 1.66, and with a mean phonon of 35 meV the length √(ħ/2mω) is 12.5 Å. The polaron is bound by 58.7 meV, and its mass is 0.91. With the band's anisotropy, the coupling is taken to add to the polaron's mass as α = 2.01 would in a round band. By direction and band, the masses run from about 0.31 to 1.3 or more, so one mass stands for them only roughly.", "With so narrow a calculated gap, ε∞ and a light band's mass can be far off, and the polarons' values with them."]}, "run_times": {"this_property": ["r²SCAN DFPT Γ-point phonons, permittivity and Born charges with their ground state (40 atoms, 24 k-points, further k-points of its own for the field's response): 13 min on 16 vCPUs (Intel Xeon).", "r²SCAN single point with band energies (40 atoms, 10 k-points, bands at 105 k-points): 1.7 min on 16 vCPUs (Intel Xeon).", "Together these used 3.8 vCPU-hours."]}}